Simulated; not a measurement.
{"material": "VNi₃ on GaN(000-1)", "family": "contacts to nitride semiconductors", "design": {"semiconductor": "GaN", "face": "(000-1)", "contact": "VNi3"}, "name": "VNi₃ on GaN(000-1)", "semiconductor": "GaN", "semiconductor_face": "(000-1)", "contact": "VNi3", "contact_structure": "relaxed from COD 1537762", "contact_space_group": "I4/mmm", "spin": "none, so any magnetic order is left out", "terminating_element": null, "segregated_element": null, "method": "Periodic cells of alternating semiconductor and contact, each with two interfaces and its own orientation of the contact, which takes the strain. The learned potential PET-MAD chose each cell's endings and arrangement. Our DFT code then relaxed all but the semiconductor's middle in r²SCAN (PAW, 480 eV). A barrier joins r²SCAN's Fermi level to the bulk's HSE06 band edges through the electrostatic potential in that middle, with spin–orbit coupling in the valence edge. It is the named face's, and the interface energy is the mean of that face's and the opposite one's. The interface energy is against the bulk semiconductor and the strained contact, whose strain energy is the learned potential's, at the chemical potentials given, which are in the middle of any range that is left free, and against the pure element for any added atoms. That with no reservoir has each cell at the potentials that favour it least, of those that the two crystals allow. A relaxation has settled once its forces are under 0.12 eV/Å and the next step promises under 0.03 eV, or once they are under 0.35 eV/Å and two steps have gained under 0.03 eV.", "check_against_measurements": {"summary": "This method failed its comparison with measurements on such contacts. Against published electron barriers of 13 contacts on GaN and AlN, it was 1.16 eV off (root mean square), though studies of n-type and p-type layers differ by more than that among themselves. Within one study, the difference between two contacts was 1.00 eV off, which is worse than the 0.42 eV of predicting none. AlGaN₂, BN, most compounds and interface energies are unchecked. That comparison came before the search was made to favour stoichiometric faces, and a rerun of most of its cases was still worse than predicting none. The calculated gaps of GaN and AlN are 3.15 and 5.61 eV, against a measured 3.43 (Liu et al., MRS Proceedings) and 6.02 (Physical Review B 82, 075208, 2010). So these values are this method's, and aren't known to be a real contact's.", "properties": {}}, "notes": ["on this polar face the barrier is rough, as the potential's slope in the semiconductor's middle is followed in a straight line to the face", "every interface is clean and at 0 K; the search lets the outer 3 to 4 Å of each crystal mix, which for a reactive metal can take up most or all of the contact, as that may be only 11 Å thick", "the search is short and can miss the lowest arrangement, and the barriers have no image lowering or band bending", "the k-mesh is shifted to leave out the zone's centre, so states at a band's very edge aren't sampled; a negative barrier means that the Fermi level lies in the band, and its size is rough", "VASP supplied the band edges' small steps from the k-mesh to the true extrema, and the spin–orbit shift", "in choosing the cells, any more or less N than a stoichiometric face has was priced at whichever end of the semiconductor's range of chemical potentials favours it least", "the search could add or remove outer atoms, so the element that meets the contact needn't be the one that usually ends this face"], "caution": "Some of these results are doubtful; see the notes after them.", "electron_barrier_eV": 0.84, "hole_barrier_eV": 2.31, "hse06_band_gap_eV": 3.15, "interface_energy_J_per_m2": 2.28, "interface_energy_with_no_reservoir_J_per_m2": 2.41, "values_are": "means over the cells", "cells_without_a_result": 0, "barrier_standard_error_eV": 0.19, "barrier_standard_error_is": "from the 0.27 eV by which such a contact's cells usually scatter", "chemical_potentials_against_the_elements_eV": {"Ga": -0.65, "N": -0.65, "V": -0.45, "Ni": -0.15}, "cells": [{"contact_face": "(101)", "contact_strains_percent": [-0.1, -4.6], "area_angstrom2": 52.8, "formula": "Ga54N54Ni44V16", "electron_barrier_eV": 0.89, "hole_barrier_eV": 2.26, "interface_energy_J_per_m2": 2.23, "rough_electron_barrier_at_the_opposite_face_eV": 1.47, "k_mesh": [4, 4, 1], "largest_force_eV_per_angstrom": 0.075, "relaxation_settled": true, "thickest_mixed_layer_angstrom": 0.0, "contact_atoms": 60, "contact_atoms_over_3.6_angstrom_from_the_semiconductors": 39, "structure_from_the_learned_potential": {"lattice_angstrom": [[-3.188, 5.523, 0.0], [-6.377, -5.523, 0.0], [-0.037, 0.222, 36.043]], "species": ["Ni", "Ni", "Ni", "Ni", "Ni", "Ni", "Ni", "Ni", "V", "V", "V", "V", "Ni", "Ni", "Ni", "Ni", "Ni", "Ni", "Ni", "Ga", "Ga", "Ga", "Ga", "Ga", "Ga", "N", "N", "N", "N", "N", "N", "Ga", "Ga", "Ga", "Ga", "Ga", "Ga", "N", "N", "N", "N", "N", "N", "Ga", "Ga", "Ga", "Ga", "Ga", "Ga", "N", "N", "N", "N", "N", "N", "Ga", "Ga", "Ga", "Ga", "Ga", "Ga", "N", "N", "N", "N", "N", "N", "Ga", "Ga", "Ga", "Ga", "Ga", "Ga", "N", "N", "N", "N", "N", "N", "Ga", "Ga", "Ga", "Ga", "Ga", "Ga", "N", "N", "N", "N", "N", "N", "Ga", "Ga", "Ga", "Ga", "Ga", "Ga", "N", "N", "N", "N", "N", "N", "Ga", "Ga", "Ga", "Ga", "Ga", "Ga", "N", "N", "N", "N", "N", "N", "Ga", "Ga", "Ga", "Ga", "Ga", "Ga", "N", "N", "N", "N", "N", "N", "Ni", "V", "V", "V", "V", "Ni", "Ni", "Ni", "Ni", "Ni", "Ni", "Ni", "Ni", "Ni", "Ni", "Ni", "Ni", "V", "V", "V", "V", "Ni", "Ni", "Ni", "Ni", "Ni", "Ni", "Ni", "Ni", "Ni", "Ni", "Ni", "Ni", "V", "V", "V", "V", "Ni", "Ni", "Ni", "Ni"], "cartesian_positions_angstrom": [[-3.847, 0.124, -15.47], [-3.808, 4.243, -15.451], [-6.978, -2.694, -15.447], [-6.996, 1.469, -15.45], [-2.842, 2.201, -14.744], [-2.868, -1.932, -14.695], [-5.997, -4.786, -14.63], [-6.057, -0.602, -14.62], [-5.044, -2.682, -13.844], [-1.93, 0.101, -13.821], [-5.142, 1.561, -13.781], [-8.224, -1.345, -13.744], [-7.258, -3.442, -13.118], [-4.166, -0.459, -13.12], [-4.075, 3.714, -13.088], [-7.277, 0.798, -13.0], [-3.142, 1.612, -12.471], [-3.141, -2.453, -12.333], [-6.318, -1.44, -12.273], [-3.217, 5.473, -10.833], [-1.597, 2.723, -10.776], [-4.835, -2.818, -10.736], [-3.231, -0.047, -10.747], [-6.387, 0.22, -10.678], [-4.645, 2.728, -10.67], [-6.384, -1.779, -10.142], [-3.164, -1.894, -10.108], [-1.592, 0.868, -10.076], [-8.068, 0.917, -10.024], [-3.119, 3.693, -10.015], [-4.766, 0.924, -9.959], [-1.592, 0.901, -8.114], [-6.382, -1.822, -8.122], [-3.176, -1.858, -8.106], [-8.008, 0.918, -8.076], [-3.166, 3.686, -8.073], [-4.776, 0.915, -8.039], [-4.79, -2.75, -7.491], [-7.952, -2.775, -7.48], [-6.398, 0.004, -7.466], [-3.18, -0.021, -7.464], [-4.772, 2.765, -7.454], [-0.012, -0.007, -7.44], [-6.383, -0.001, -5.503], [-4.78, 2.764, -5.498], [-4.784, -2.756, -5.515], [-3.183, -0.007, -5.504], [-7.964, -2.766, -5.513], [-0.004, -0.001, -5.493], [-7.974, 0.926, -4.877], [-3.19, -1.845, -4.874], [-6.377, -1.841, -4.877], [-4.782, 0.916, -4.88], [-3.182, 3.677, -4.874], [-1.597, 0.92, -4.871], [-7.971, 0.92, -2.917], [-3.188, -1.841, -2.917], [-6.377, -1.841, -2.917], [-4.783, 0.92, -2.917], [-3.188, 3.682, -2.917], [-1.594, 0.92, -2.917], [-6.377, 0.0, -2.277], [-4.783, 2.761, -2.277], [-4.783, -2.761, -2.277], [-3.188, 0.0, -2.277], [-7.971, -2.761, -2.277], [0.0, 0.0, -2.277], [-6.377, 0.0, -0.32], [-4.783, 2.761, -0.32], [-4.783, -2.761, -0.32], [-3.188, 0.0, -0.32], [-7.971, -2.761, -0.32], [0.0, 0.0, -0.32], [-7.971, 0.92, 0.32], [-3.188, -1.841, 0.32], [-6.377, -1.841, 0.32], [-4.783, 0.92, 0.32], [-3.188, 3.682, 0.32], [-1.594, 0.92, 0.32], [-7.971, 0.92, 2.277], [-3.188, -1.841, 2.277], [-6.377, -1.841, 2.277], [-4.783, 0.92, 2.277], [-3.188, 3.682, 2.277], [-1.594, 0.92, 2.277], [-6.377, 0.0, 2.917], [-4.783, 2.761, 2.917], [-4.783, -2.761, 2.917], [-3.188, 0.0, 2.917], [-7.971, -2.761, 2.917], [0.0, 0.0, 2.917], [-6.373, 0.004, 4.858], [-4.785, 2.759, 4.853], [-4.784, -2.761, 4.859], [-3.184, 0.003, 4.869], [-7.973, -2.756, 4.864], [0.001, 0.009, 4.863], [-7.962, 0.923, 5.521], [-3.189, -1.85, 5.506], [-6.374, -1.835, 5.515], [-4.786, 0.924, 5.518], [-3.201, 3.687, 5.499], [-1.591, 0.927, 5.517], [-3.214, 3.701, 7.431], [-3.19, -1.865, 7.438], [-6.379, -1.827, 7.453], [-4.785, 0.921, 7.46], [-7.948, 0.922, 7.463], [-1.586, 0.935, 7.466], [-3.196, -0.026, 8.038], [-7.999, -2.716, 8.062], [-9.534, 0.008, 8.089], [-4.794, -2.757, 8.129], [-4.785, 2.756, 8.147], [-6.361, -0.005, 8.163], [-3.15, -0.085, 9.955], [-1.702, 2.818, 9.987], [-6.317, -5.45, 10.033], [-4.795, -2.73, 10.068], [-4.809, 2.746, 10.109], [-6.335, -0.05, 10.119], [-1.598, 0.959, 10.339], [-4.709, 0.87, 10.723], [-7.88, 0.957, 10.74], [-6.459, -1.907, 10.744], [-3.205, -1.865, 10.762], [-3.254, 3.778, 10.772], [-1.716, 0.844, 12.15], [-4.129, 0.555, 12.524], [-7.351, 1.359, 12.556], [-6.902, -2.367, 12.582], [-3.816, 4.23, 12.601], [-3.093, -1.611, 12.76], [-6.09, -0.361, 13.484], [-6.194, -4.574, 13.512], [-2.895, 2.327, 13.535], [-5.282, 1.886, 14.002], [-5.1, -2.487, 14.065], [-8.306, -1.079, 14.08], [-2.032, 0.165, 14.294], [-4.243, -0.372, 14.973], [-7.394, 0.994, 15.041], [-7.381, -3.163, 15.05], [-4.142, 3.728, 15.057], [-6.42, -1.097, 15.82], [-3.243, 1.657, 15.828], [-3.232, -2.382, 15.749], [-6.435, -5.229, 15.845], [-2.258, 3.754, 16.606], [-5.487, 1.031, 16.561], [-5.446, -3.14, 16.596], [-2.279, -0.388, 16.644], [-1.302, 1.685, 17.425], [-4.512, -1.05, 17.382], [-7.686, 0.297, 17.422], [-4.509, 3.07, 17.407], [-6.713, -1.774, 18.213], [-3.552, 1.009, 18.207], [-6.737, 2.398, 18.18], [-3.535, 5.134, 18.22], [-5.781, 0.32, 18.991], [-2.58, 3.076, 18.986], [-2.59, -1.057, 19.012], [-5.755, -3.851, 19.022], [-7.983, -0.404, 19.828], [-4.832, 2.404, 19.795], [-4.818, -1.748, 19.791], [-1.621, 0.996, 19.808]]}, "structure_relaxed_in_r2scan": {"lattice_angstrom": [[-3.188, 5.523, 0.0], [-6.377, -5.523, 0.0], [-0.008, 0.294, 36.129]], "species": ["Ni", "Ni", "Ni", "Ni", "Ni", "Ni", "Ni", "Ni", "V", "V", "V", "V", "Ni", "Ni", "Ni", "Ni", "Ni", "Ni", "Ni", "Ga", "Ga", "Ga", "Ga", "Ga", "Ga", "N", "N", "N", "N", "N", "N", "Ga", "Ga", "Ga", "Ga", "Ga", "Ga", "N", "N", "N", "N", "N", "N", "Ga", "Ga", "Ga", "Ga", "Ga", "Ga", "N", "N", "N", "N", "N", "N", "Ga", "Ga", "Ga", "Ga", "Ga", "Ga", "N", "N", "N", "N", "N", "N", "Ga", "Ga", "Ga", "Ga", "Ga", "Ga", "N", "N", "N", "N", "N", "N", "Ga", "Ga", "Ga", "Ga", "Ga", "Ga", "N", "N", "N", "N", "N", "N", "Ga", "Ga", "Ga", "Ga", "Ga", "Ga", "N", "N", "N", "N", "N", "N", "Ga", "Ga", "Ga", "Ga", "Ga", "Ga", "N", "N", "N", "N", "N", "N", "Ga", "Ga", "Ga", "Ga", "Ga", "Ga", "N", "N", "N", "N", "N", "N", "Ni", "V", "V", "V", "V", "Ni", "Ni", "Ni", "Ni", "Ni", "Ni", "Ni", "Ni", "Ni", "Ni", "Ni", "Ni", "V", "V", "V", "V", "Ni", "Ni", "Ni", "Ni", "Ni", "Ni", "Ni", "Ni", "Ni", "Ni", "Ni", "Ni", "V", "V", "V", "V", "Ni", "Ni", "Ni", "Ni"], "cartesian_positions_angstrom": [[-3.858, 0.062, -15.494], [-3.838, 4.181, -15.486], [-7.004, -2.76, -15.469], [-7.02, 1.405, -15.49], [-2.873, 2.145, -14.777], [-2.894, -1.994, -14.733], [-6.016, -4.858, -14.634], [-6.067, -0.669, -14.633], [-5.058, -2.726, -13.83], [-1.942, 0.075, -13.847], [-5.145, 1.503, -13.782], [-8.253, -1.409, -13.746], [-7.246, -3.497, -13.116], [-4.147, -0.504, -13.12], [-4.121, 3.672, -13.117], [-7.299, 0.73, -13.039], [-3.147, 1.603, -12.484], [-3.154, -2.557, -12.378], [-6.325, -1.48, -12.265], [-3.207, 5.486, -10.861], [-1.582, 2.722, -10.797], [-4.809, -2.79, -10.716], [-3.246, -0.037, -10.766], [-6.392, 0.244, -10.719], [-4.65, 2.762, -10.705], [-6.376, -1.764, -10.127], [-3.157, -1.863, -10.072], [-1.592, 0.871, -10.082], [-8.065, 0.938, -10.022], [-3.105, 3.703, -10.026], [-4.773, 0.951, -9.966], [-1.589, 0.911, -8.13], [-6.378, -1.806, -8.136], [-3.172, -1.84, -8.107], [-8.005, 0.931, -8.088], [-3.162, 3.697, -8.094], [-4.778, 0.933, -8.055], [-4.788, -2.736, -7.477], [-7.946, -2.763, -7.475], [-6.395, 0.018, -7.456], [-3.18, -0.001, -7.453], [-4.766, 2.781, -7.444], [-0.009, 0.004, -7.435], [-6.385, 0.004, -5.506], [-4.779, 2.77, -5.501], [-4.786, -2.75, -5.518], [-3.184, 0.001, -5.508], [-7.963, -2.761, -5.52], [-0.005, 0.003, -5.499], [-7.975, 0.932, -4.867], [-3.19, -1.839, -4.865], [-6.378, -1.836, -4.866], [-4.784, 0.922, -4.869], [-3.18, 3.682, -4.864], [-1.596, 0.926, -4.862], [-7.971, 0.92, -2.917], [-3.188, -1.841, -2.917], [-6.377, -1.841, -2.917], [-4.783, 0.92, -2.917], [-3.188, 3.682, -2.917], [-1.594, 0.92, -2.917], [-6.377, 0.0, -2.277], [-4.783, 2.761, -2.277], [-4.783, -2.761, -2.277], [-3.188, 0.0, -2.277], [-7.971, -2.761, -2.277], [0.0, 0.0, -2.277], [-6.377, 0.0, -0.32], [-4.783, 2.761, -0.32], [-4.783, -2.761, -0.32], [-3.188, 0.0, -0.32], [-7.971, -2.761, -0.32], [0.0, 0.0, -0.32], [-7.971, 0.92, 0.32], [-3.188, -1.841, 0.32], [-6.377, -1.841, 0.32], [-4.783, 0.92, 0.32], [-3.188, 3.682, 0.32], [-1.594, 0.92, 0.32], [-7.971, 0.92, 2.277], [-3.188, -1.841, 2.277], [-6.377, -1.841, 2.277], [-4.783, 0.92, 2.277], [-3.188, 3.682, 2.277], [-1.594, 0.92, 2.277], [-6.377, 0.0, 2.917], [-4.783, 2.761, 2.917], [-4.783, -2.761, 2.917], [-3.188, 0.0, 2.917], [-7.971, -2.761, 2.917], [0.0, 0.0, 2.917], [-6.376, 0.002, 4.866], [-4.787, 2.76, 4.86], [-4.784, -2.762, 4.866], [-3.187, 0.002, 4.877], [-7.974, -2.756, 4.871], [0.0, 0.009, 4.871], [-7.962, 0.924, 5.516], [-3.191, -1.848, 5.502], [-6.374, -1.836, 5.51], [-4.787, 0.924, 5.506], [-3.2, 3.687, 5.492], [-1.592, 0.928, 5.509], [-3.21, 3.702, 7.437], [-3.194, -1.86, 7.451], [-6.374, -1.83, 7.463], [-4.784, 0.925, 7.457], [-7.948, 0.926, 7.472], [-1.587, 0.94, 7.47], [-3.195, -0.014, 8.022], [-7.993, -2.715, 8.059], [-9.54, 0.011, 8.073], [-4.792, -2.758, 8.133], [-4.783, 2.76, 8.124], [-6.36, -0.002, 8.144], [-3.149, -0.066, 9.955], [-1.698, 2.814, 10.003], [-6.336, -5.445, 10.029], [-4.786, -2.731, 10.109], [-4.824, 2.753, 10.1], [-6.322, -0.049, 10.116], [-1.603, 0.964, 10.364], [-4.704, 0.884, 10.71], [-7.891, 0.934, 10.722], [-6.454, -1.902, 10.75], [-3.2, -1.836, 10.721], [-3.264, 3.778, 10.75], [-1.745, 0.842, 12.19], [-4.166, 0.619, 12.544], [-7.484, 1.102, 12.598], [-6.85, -2.317, 12.625], [-3.81, 4.196, 12.583], [-3.061, -1.492, 12.722], [-6.031, -0.393, 13.557], [-6.259, -4.564, 13.553], [-2.914, 2.317, 13.578], [-5.4, 1.953, 13.934], [-4.951, -2.56, 14.012], [-8.31, -1.067, 14.05], [-2.04, 0.169, 14.342], [-4.227, -0.409, 15.037], [-7.382, 0.948, 15.113], [-7.393, -3.166, 15.076], [-4.163, 3.721, 15.079], [-6.416, -1.143, 15.856], [-3.274, 1.636, 15.863], [-3.211, -2.403, 15.81], [-6.431, -5.243, 15.886], [-2.269, 3.743, 16.635], [-5.485, 1.004, 16.622], [-5.438, -3.164, 16.638], [-2.272, -0.392, 16.687], [-1.303, 1.677, 17.465], [-4.506, -1.071, 17.444], [-7.687, 0.277, 17.487], [-4.512, 3.061, 17.465], [-6.717, -1.787, 18.26], [-3.551, 1.002, 18.262], [-6.736, 2.382, 18.236], [-3.537, 5.13, 18.274], [-5.778, 0.311, 19.048], [-2.578, 3.078, 19.03], [-2.587, -1.062, 19.076], [-5.752, -3.853, 19.084], [-7.98, -0.408, 19.891], [-4.826, 2.402, 19.839], [-4.817, -1.743, 19.851], [-1.613, 1.003, 19.854]]}}, {"contact_face": "(110)", "contact_strains_percent": [2.9, -2.7], "area_angstrom2": 70.4, "formula": "Ga72N72Ni62V24", "electron_barrier_eV": 0.79, "hole_barrier_eV": 2.36, "interface_energy_J_per_m2": 2.34, "rough_electron_barrier_at_the_opposite_face_eV": 0.33, "k_mesh": [4, 4, 1], "largest_force_eV_per_angstrom": 0.081, "relaxation_settled": true, "thickest_mixed_layer_angstrom": 2.7, "contact_atoms": 86, "contact_atoms_over_3.6_angstrom_from_the_semiconductors": 51, "structure_from_the_learned_potential": {"lattice_angstrom": [[6.377, 5.523, 0.0], [-6.377, 5.523, 0.0], [-2.07, -0.273, 37.23]], "species": ["Ni", "Ni", "Ni", "V", "V", "V", "Ni", "V", "Ni", "Ni", "Ni", "Ni", "Ni", "Ni", "Ga", "Ni", "Ni", "V", "V", "Ni", "Ni", "Ga", "Ga", "V", "N", "N", "Ga", "Ga", "N", "N", "N", "N", "Ga", "Ga", "N", "N", "Ga", "Ga", "Ga", "Ga", "N", "N", "Ga", "N", "Ga", "N", "N", "N", "Ga", "N", "N", "Ga", "Ga", "Ga", "Ga", "Ga", "Ga", "Ga", "Ga", "Ga", "Ga", "N", "N", "N", "N", "N", "N", "N", "N", "Ga", "Ga", "Ga", "Ga", "Ga", "Ga", "Ga", "Ga", "N", "N", "N", "N", "N", "N", "N", "N", "Ga", "Ga", "Ga", "Ga", "Ga", "Ga", "Ga", "Ga", "N", "N", "N", "N", "N", "N", "N", "N", "Ga", "Ga", "Ga", "Ga", "Ga", "Ga", "Ga", "Ga", "N", "N", "N", "N", "N", "N", "N", "N", "Ga", "Ga", "Ga", "Ga", "Ga", "Ga", "Ga", "Ga", "N", "N", "N", "N", "N", "N", "N", "N", "Ga", "Ga", "Ga", "Ga", "Ga", "Ga", "Ga", "Ga", "N", "N", "N", "N", "N", "N", "N", "N", "Ga", "Ga", "Ga", "Ga", "Ga", "Ga", "Ga", "Ga", "N", "N", "N", "N", "N", "N", "N", "N", "V", "V", "V", "Ni", "Ni", "V", "Ni", "V", "Ni", "Ni", "Ni", "Ni", "Ni", "Ni", "Ni", "Ni", "Ni", "Ni", "V", "Ni", "V", "V", "V", "Ni", "Ni", "Ni", "Ni", "Ni", "Ni", "Ni", "Ni", "Ni", "Ni", "V", "V", "V", "V", "Ni", "Ni", "Ni", "Ni", "Ni", "Ni", "Ni", "Ni", "Ni", "Ni", "Ni", "Ni", "V", "V", "V", "V", "Ni", "Ni", "Ni", "Ni", "Ni", "Ni", "Ni", "Ni", "Ni", "Ni", "Ni", "Ni"], "cartesian_positions_angstrom": [[0.989, 4.91, -14.788], [-3.76, 6.313, -14.7], [-0.597, 9.074, -14.685], [1.779, 8.473, -14.654], [3.429, 4.186, -14.716], [0.151, 1.506, -14.666], [4.136, 7.734, -14.576], [-1.36, 5.549, -14.577], [0.983, 10.523, -13.45], [-2.17, 7.698, -13.368], [0.299, 7.081, -13.348], [1.691, 2.851, -13.463], [-3.091, 4.215, -13.271], [5.078, 5.69, -13.324], [2.69, 6.372, -13.298], [-0.726, 3.378, -13.197], [0.947, 4.908, -12.507], [-0.353, 9.09, -12.296], [-4.086, 6.474, -12.393], [3.386, 4.186, -12.381], [-1.464, 5.684, -12.298], [6.316, 5.739, -11.08], [1.495, 3.068, -10.954], [-1.522, 2.857, -10.794], [-4.688, 6.458, -10.354], [-0.078, 9.18, -10.396], [3.2, 5.599, -10.598], [0.052, 5.58, -10.505], [-3.146, 3.472, -10.013], [4.828, 6.606, -10.103], [3.101, 3.714, -9.983], [-1.594, 6.381, -9.867], [1.686, 8.146, -11.003], [-1.97, 8.027, -10.782], [-0.107, 3.633, -9.922], [1.629, 6.5, -9.932], [-3.024, 5.265, -10.586], [4.805, 6.471, -8.1], [3.174, 3.69, -8.052], [-0.008, 3.66, -7.974], [1.541, 8.316, -7.477], [-1.578, 8.31, -7.49], [1.606, 6.467, -8.008], [-3.219, 5.499, -7.5], [-1.585, 6.433, -7.957], [6.403, 5.514, -7.6], [3.218, 5.538, -7.46], [1.6, 2.72, -7.476], [-3.197, 3.626, -8.034], [-1.605, 2.747, -7.402], [0.024, 5.507, -7.412], [-4.762, 6.451, -8.218], [-0.018, 9.199, -8.229], [-3.204, 5.518, -5.507], [-1.585, 8.301, -5.505], [-1.598, 2.752, -5.457], [0.01, 5.518, -5.457], [1.574, 8.299, -5.498], [0.011, -0.005, -5.556], [1.602, 2.74, -5.495], [3.202, 5.527, -5.491], [-4.791, 6.429, -4.889], [3.186, 3.679, -4.889], [-3.198, 3.681, -4.882], [-1.603, 6.447, -4.896], [-0.005, 9.22, -4.885], [4.803, 6.428, -4.885], [0.009, 3.67, -4.874], [1.604, 6.454, -4.88], [-4.783, 6.443, -2.917], [3.188, 3.682, -2.917], [-3.188, 3.682, -2.917], [-1.594, 6.443, -2.917], [0.0, 9.204, -2.917], [4.783, 6.443, -2.917], [0.0, 3.682, -2.917], [1.594, 6.443, -2.917], [-3.188, 5.522, -2.277], [-1.594, 8.284, -2.277], [-1.594, 2.761, -2.277], [0.0, 5.522, -2.277], [1.594, 8.284, -2.277], [0.0, 0.0, -2.277], [1.594, 2.761, -2.277], [3.188, 5.522, -2.277], [-3.188, 5.522, -0.32], [-1.594, 8.284, -0.32], [-1.594, 2.761, -0.32], [0.0, 5.522, -0.32], [1.594, 8.284, -0.32], [0.0, 0.0, -0.32], [1.594, 2.761, -0.32], [3.188, 5.522, -0.32], [-4.783, 6.443, 0.32], [3.188, 3.682, 0.32], [-3.188, 3.682, 0.32], [-1.594, 6.443, 0.32], [0.0, 9.204, 0.32], [4.783, 6.443, 0.32], [0.0, 3.682, 0.32], [1.594, 6.443, 0.32], [-4.783, 6.443, 2.277], [3.188, 3.682, 2.277], [-3.188, 3.682, 2.277], [-1.594, 6.443, 2.277], [0.0, 9.204, 2.277], [4.783, 6.443, 2.277], [0.0, 3.682, 2.277], [1.594, 6.443, 2.277], [-3.188, 5.522, 2.917], [-1.594, 8.284, 2.917], [-1.594, 2.761, 2.917], [0.0, 5.522, 2.917], [1.594, 8.284, 2.917], [0.0, 0.0, 2.917], [1.594, 2.761, 2.917], [3.188, 5.522, 2.917], [-3.189, 5.522, 4.864], [-1.595, 8.295, 4.859], [-1.583, 2.754, 4.863], [0.006, 5.521, 4.854], [1.592, 8.281, 4.861], [-0.01, 0.007, 4.855], [1.592, 2.772, 4.86], [3.194, 5.531, 4.867], [-4.798, 6.45, 5.497], [3.183, 3.69, 5.517], [-3.18, 3.667, 5.494], [-1.584, 6.449, 5.486], [0.001, 9.218, 5.509], [4.786, 6.444, 5.556], [-0.002, 3.687, 5.532], [1.594, 6.437, 5.518], [-1.561, 6.46, 7.411], [-4.829, 6.458, 7.424], [-3.166, 3.634, 7.422], [0.002, 9.233, 7.445], [3.175, 3.707, 7.456], [1.595, 6.425, 7.46], [-0.001, 3.699, 7.477], [4.791, 6.44, 7.516], [-3.196, 5.522, 7.929], [-1.598, 8.3, 8.053], [1.584, 8.28, 8.054], [1.589, 2.757, 8.12], [-0.006, 5.535, 8.156], [3.188, 5.533, 8.165], [-1.565, 2.765, 8.172], [0.009, 11.043, 8.206], [-3.217, 5.472, 9.777], [-1.658, 8.316, 9.965], [1.561, 8.216, 9.969], [1.602, 2.756, 10.054], [-1.51, 2.795, 10.14], [-0.006, 5.583, 10.134], [3.156, 5.54, 10.146], [0.008, 11.007, 10.199], [-3.21, 3.677, 10.483], [-1.716, 6.457, 10.594], [3.168, 3.687, 10.701], [-0.032, 9.103, 10.711], [-4.693, 6.409, 10.752], [1.591, 6.483, 10.774], [4.794, 6.474, 10.811], [0.088, 3.747, 10.828], [-3.003, 6.609, 12.052], [-3.606, 4.172, 12.237], [-0.245, 8.429, 12.533], [3.683, 3.418, 12.586], [2.01, 7.297, 12.594], [0.932, 4.045, 12.646], [-5.349, 5.889, 12.741], [4.65, 6.562, 12.724], [-1.41, 4.799, 12.942], [2.883, 5.356, 13.895], [5.358, 4.666, 13.901], [-0.302, 2.549, 13.895], [0.436, 6.051, 13.916], [-1.827, 6.997, 13.944], [-2.662, 3.006, 13.941], [2.08, 2.152, 13.936], [1.285, 9.331, 13.999], [-3.453, 5.393, 14.776], [0.577, 0.533, 15.116], [1.258, 4.046, 15.166], [3.704, 3.368, 15.179], [2.091, 7.319, 15.187], [-1.126, 4.675, 15.197], [4.528, 6.644, 15.22], [-0.266, 8.11, 15.25], [-2.686, 3.25, 16.387], [2.11, 1.93, 16.379], [0.483, 6.042, 16.434], [5.331, 4.66, 16.417], [-0.289, 2.591, 16.395], [-1.914, 6.735, 16.399], [2.892, 5.344, 16.441], [1.355, 9.512, 16.404], [1.298, 3.966, 17.628], [-0.282, 8.118, 17.634], [4.495, 6.738, 17.641], [-3.473, 5.356, 17.561], [0.529, 0.527, 17.621], [-1.105, 4.657, 17.642], [3.706, 3.288, 17.647], [2.1, 7.422, 17.659], [-0.287, 2.588, 18.855], [-1.882, 6.738, 18.867], [2.898, 5.355, 18.886], [1.314, 9.496, 18.869], [2.114, 1.898, 18.859], [0.504, 6.042, 18.885], [5.299, 4.671, 18.866], [-2.686, 3.28, 18.876], [3.701, 3.283, 20.092], [2.097, 7.424, 20.16], [0.521, 0.522, 20.064], [-1.095, 4.668, 20.1], [-3.469, 5.352, 20.101], [1.309, 3.968, 20.088], [-0.286, 8.12, 20.122], [4.492, 6.733, 20.103], [2.125, 1.884, 21.339], [0.519, 6.06, 21.352], [5.295, 4.679, 21.311], [-2.692, 3.25, 21.356], [-1.876, 6.734, 21.362], [2.896, 5.361, 21.366], [1.32, 9.507, 21.359], [-0.281, 2.574, 21.314]]}, "structure_relaxed_in_r2scan": {"lattice_angstrom": [[6.377, 5.523, 0.0], [-6.377, 5.523, 0.0], [-2.272, -0.289, 37.259]], "species": ["Ni", "Ni", "Ni", "V", "V", "V", "Ni", "V", "Ni", "Ni", "Ni", "Ni", "Ni", "Ni", "Ga", "Ni", "Ni", "V", "V", "Ni", "Ni", "Ga", "Ga", "V", "N", "N", "Ga", "Ga", "N", "N", "N", "N", "Ga", "Ga", "N", "N", "Ga", "Ga", "Ga", "Ga", "N", "N", "Ga", "N", "Ga", "N", "N", "N", "Ga", "N", "N", "Ga", "Ga", "Ga", "Ga", "Ga", "Ga", "Ga", "Ga", "Ga", "Ga", "N", "N", "N", "N", "N", "N", "N", "N", "Ga", "Ga", "Ga", "Ga", "Ga", "Ga", "Ga", "Ga", "N", "N", "N", "N", "N", "N", "N", "N", "Ga", "Ga", "Ga", "Ga", "Ga", "Ga", "Ga", "Ga", "N", "N", "N", "N", "N", "N", "N", "N", "Ga", "Ga", "Ga", "Ga", "Ga", "Ga", "Ga", "Ga", "N", "N", "N", "N", "N", "N", "N", "N", "Ga", "Ga", "Ga", "Ga", "Ga", "Ga", "Ga", "Ga", "N", "N", "N", "N", "N", "N", "N", "N", "Ga", "Ga", "Ga", "Ga", "Ga", "Ga", "Ga", "Ga", "N", "N", "N", "N", "N", "N", "N", "N", "Ga", "Ga", "Ga", "Ga", "Ga", "Ga", "Ga", "Ga", "N", "N", "N", "N", "N", "N", "N", "N", "V", "V", "V", "Ni", "Ni", "V", "Ni", "V", "Ni", "Ni", "Ni", "Ni", "Ni", "Ni", "Ni", "Ni", "Ni", "Ni", "V", "Ni", "V", "V", "V", "Ni", "Ni", "Ni", "Ni", "Ni", "Ni", "Ni", "Ni", "Ni", "Ni", "V", "V", "V", "V", "Ni", "Ni", "Ni", "Ni", "Ni", "Ni", "Ni", "Ni", "Ni", "Ni", "Ni", "Ni", "V", "V", "V", "V", "Ni", "Ni", "Ni", "Ni", "Ni", "Ni", "Ni", "Ni", "Ni", "Ni", "Ni", "Ni"], "cartesian_positions_angstrom": [[1.294, 4.997, -14.695], [-3.642, 6.466, -14.708], [-0.405, 8.97, -14.667], [2.005, 8.388, -14.796], [3.632, 4.095, -14.696], [0.367, 1.485, -14.719], [4.335, 7.756, -14.628], [-1.122, 5.709, -14.696], [1.258, 10.356, -13.544], [-2.028, 7.568, -13.25], [0.481, 6.967, -13.311], [1.74, 2.994, -13.399], [-3.586, 2.944, -12.673], [5.356, 5.515, -13.374], [2.911, 6.226, -13.31], [-0.912, 2.349, -12.634], [-0.198, 4.484, -12.951], [-0.124, 8.994, -12.334], [-4.426, 6.535, -12.315], [3.585, 4.143, -12.366], [-2.68, 4.97, -13.148], [6.178, 5.697, -11.036], [1.461, 3.124, -10.976], [-1.485, 2.767, -10.583], [-4.752, 6.474, -10.354], [-0.059, 9.187, -10.285], [3.178, 5.62, -10.64], [-0.001, 5.754, -10.978], [-3.106, 3.58, -9.944], [4.778, 6.529, -9.941], [3.09, 3.737, -10.005], [-1.57, 6.406, -9.976], [1.676, 8.203, -10.687], [-1.891, 8.114, -10.76], [-0.077, 3.73, -9.952], [1.569, 6.424, -9.967], [-2.915, 5.298, -10.82], [4.788, 6.457, -8.012], [3.167, 3.696, -8.081], [-0.007, 3.699, -8.028], [1.557, 8.3, -7.485], [-1.588, 8.305, -7.495], [1.572, 6.432, -8.054], [-3.215, 5.543, -7.494], [-1.578, 6.435, -8.075], [6.415, 5.519, -7.547], [3.186, 5.532, -7.426], [1.588, 2.732, -7.49], [-3.18, 3.673, -8.015], [-1.589, 2.766, -7.38], [-0.004, 5.523, -7.397], [-4.77, 6.458, -8.281], [-0.021, 9.213, -8.23], [-3.203, 5.539, -5.526], [-1.588, 8.298, -5.529], [-1.593, 2.764, -5.454], [-0.003, 5.527, -5.468], [1.576, 8.296, -5.518], [0.02, -0.005, -5.552], [1.594, 2.744, -5.522], [3.186, 5.524, -5.483], [-4.79, 6.441, -4.875], [3.184, 3.675, -4.879], [-3.201, 3.694, -4.876], [-1.606, 6.455, -4.877], [-0.005, 9.216, -4.879], [4.799, 6.43, -4.874], [0.013, 3.68, -4.859], [1.596, 6.459, -4.864], [-4.783, 6.443, -2.917], [3.188, 3.682, -2.917], [-3.188, 3.682, -2.917], [-1.594, 6.443, -2.917], [0.0, 9.204, -2.917], [4.783, 6.443, -2.917], [0.0, 3.682, -2.917], [1.594, 6.443, -2.917], [-3.188, 5.522, -2.277], [-1.594, 8.284, -2.277], [-1.594, 2.761, -2.277], [0.0, 5.522, -2.277], [1.594, 8.284, -2.277], [0.0, 0.0, -2.277], [1.594, 2.761, -2.277], [3.188, 5.522, -2.277], [-3.188, 5.522, -0.32], [-1.594, 8.284, -0.32], [-1.594, 2.761, -0.32], [0.0, 5.522, -0.32], [1.594, 8.284, -0.32], [0.0, 0.0, -0.32], [1.594, 2.761, -0.32], [3.188, 5.522, -0.32], [-4.783, 6.443, 0.32], [3.188, 3.682, 0.32], [-3.188, 3.682, 0.32], [-1.594, 6.443, 0.32], [0.0, 9.204, 0.32], [4.783, 6.443, 0.32], [0.0, 3.682, 0.32], [1.594, 6.443, 0.32], [-4.783, 6.443, 2.277], [3.188, 3.682, 2.277], [-3.188, 3.682, 2.277], [-1.594, 6.443, 2.277], [0.0, 9.204, 2.277], [4.783, 6.443, 2.277], [0.0, 3.682, 2.277], [1.594, 6.443, 2.277], [-3.188, 5.522, 2.917], [-1.594, 8.284, 2.917], [-1.594, 2.761, 2.917], [0.0, 5.522, 2.917], [1.594, 8.284, 2.917], [0.0, 0.0, 2.917], [1.594, 2.761, 2.917], [3.188, 5.522, 2.917], [-3.191, 5.518, 4.876], [-1.596, 8.291, 4.871], [-1.585, 2.75, 4.873], [0.006, 5.518, 4.866], [1.591, 8.276, 4.873], [-0.01, 0.003, 4.866], [1.59, 2.767, 4.872], [3.192, 5.527, 4.879], [-4.797, 6.446, 5.49], [3.182, 3.686, 5.509], [-3.182, 3.664, 5.488], [-1.585, 6.445, 5.477], [0.001, 9.213, 5.502], [4.785, 6.44, 5.543], [-0.003, 3.684, 5.522], [1.594, 6.436, 5.515], [-1.564, 6.449, 7.419], [-4.828, 6.449, 7.435], [-3.171, 3.631, 7.433], [-0.0, 9.223, 7.456], [3.176, 3.699, 7.468], [1.595, 6.424, 7.478], [-0.001, 3.693, 7.486], [4.789, 6.436, 7.524], [-3.197, 5.515, 7.919], [-1.599, 8.287, 8.039], [1.586, 8.28, 8.056], [1.589, 2.752, 8.104], [-0.005, 5.53, 8.14], [3.189, 5.526, 8.151], [-1.57, 2.762, 8.156], [0.003, 11.036, 8.184], [-3.208, 5.468, 9.784], [-1.658, 8.295, 9.973], [1.565, 8.224, 10.0], [1.602, 2.743, 10.064], [-1.52, 2.796, 10.152], [-0.006, 5.579, 10.144], [3.156, 5.525, 10.16], [0.008, 11.003, 10.204], [-3.207, 3.684, 10.502], [-1.72, 6.436, 10.576], [3.176, 3.671, 10.682], [-0.045, 9.102, 10.699], [-4.696, 6.391, 10.708], [1.596, 6.481, 10.754], [4.792, 6.472, 10.795], [0.086, 3.74, 10.81], [-3.025, 6.61, 12.072], [-3.608, 4.232, 12.263], [-0.297, 8.481, 12.551], [3.678, 3.463, 12.608], [2.011, 7.279, 12.596], [0.929, 4.013, 12.662], [-5.384, 5.94, 12.79], [4.642, 6.577, 12.724], [-1.388, 4.805, 12.934], [2.903, 5.384, 13.929], [5.365, 4.686, 13.925], [-0.298, 2.547, 13.914], [0.451, 6.046, 13.94], [-1.807, 6.991, 13.916], [-2.651, 3.011, 13.918], [2.085, 2.167, 13.921], [1.279, 9.326, 13.972], [-3.457, 5.404, 14.704], [0.575, 0.543, 15.133], [1.281, 4.052, 15.192], [3.723, 3.364, 15.163], [2.098, 7.344, 15.194], [-1.113, 4.681, 15.196], [4.531, 6.668, 15.254], [-0.258, 8.107, 15.265], [-2.676, 3.264, 16.392], [2.122, 1.934, 16.379], [0.492, 6.052, 16.446], [5.342, 4.666, 16.422], [-0.278, 2.6, 16.412], [-1.905, 6.725, 16.388], [2.905, 5.355, 16.462], [1.367, 9.534, 16.399], [1.311, 3.972, 17.641], [-0.264, 8.129, 17.622], [4.508, 6.746, 17.654], [-3.456, 5.362, 17.55], [0.534, 0.538, 17.638], [-1.086, 4.654, 17.661], [3.72, 3.295, 17.655], [2.11, 7.434, 17.682], [-0.281, 2.592, 18.883], [-1.861, 6.742, 18.849], [2.909, 5.358, 18.912], [1.323, 9.523, 18.875], [2.124, 1.899, 18.857], [0.526, 6.034, 18.899], [5.305, 4.685, 18.877], [-2.669, 3.291, 18.91], [3.721, 3.281, 20.082], [2.129, 7.459, 20.186], [0.51, 0.532, 20.099], [-1.08, 4.675, 20.139], [-3.458, 5.363, 20.089], [1.322, 3.955, 20.104], [-0.248, 8.124, 20.079], [4.49, 6.742, 20.136], [2.117, 1.884, 21.319], [0.576, 6.029, 21.334], [5.299, 4.65, 21.321], [-2.666, 3.317, 21.448], [-1.831, 6.733, 21.322], [2.908, 5.308, 21.404], [1.322, 9.566, 21.433], [-0.312, 2.636, 21.354]]}}], "notes_on_the_results": {"notes": ["in 1 of its 2 cells the two crystals have mixed, so the interface isn't abrupt: the barrier there is that of the mixed layer found, and not of the contact's own crystal and face, and the interface energy includes the heat of that reaction, as far as this thin cell and short search let it go", "the search could add or remove atoms at the chemical potentials given, as if from a reservoir, and the interface energy includes what that gained; had the two crystals been their only source, with pure elements left over, the same cells would give 2.41 J/m², or less if those elements reacted in turn"]}, "run_times": ["structure search with the learned potential PET-MAD, 2 runs (168 to 230 atoms): 734 to 1,289 s each on 16 vCPUs (AMD EPYC, Intel Xeon).", "r²SCAN relaxation in our DFT code, 2 runs (168 to 230 atoms): 234 to 2,056 s each on 16 vCPUs (AMD EPYC, Intel Xeon).", "r²SCAN single point in our DFT code (168 atoms): 2,207 s on 16 vCPUs (Intel Xeon).", "r²SCAN single point in our DFT code (230 atoms): 194 s on 60 vCPUs (AMD EPYC)."]}